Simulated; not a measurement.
{"formula": "LaCuO2", "space_group": "R-3m", "property": "the electronic and static permittivities, Born charges and optical vibrations at Γ", "method": {"name": "the dielectric response, starting from the crystal as relaxed in r²SCAN+D3", "program": "our DFT code", "run_in": "r²SCAN+D3", "as_run": ["Our DFT code calculated the response to a field and the vibrations at Γ by perturbation theory in r²SCAN+D3, for the relaxed crystal."], "by_quantity": ["birefringence: r²SCAN+D3, of the electrons alone, at long wavelengths; in size", "refractive index: r²SCAN+D3, of the electrons alone, at long wavelengths"], "in_general": "Perturbation theory gives the electronic permittivity and, except in most magnets, the Born charges. Where it can't take the ground state's functional, another stands in. Harmonic vibrations give the ions' part. Against measurements, r²SCAN's electronic permittivity was typically 5% off (HSE06's 2%), at worst 31% high or 66% low, and the top frequency 3%. Across 120 crystals, r²SCAN's static permittivity was typically 4% off below 20, and 21% above. Our DFT code gives the electrons' response and force constants. A repeat uses VASP. Our own scripts take slopes where runs give only forces or Berry phases, impose symmetry and sum rules, find the modes, and apply Gonze and Lee's formulas."}, "notes": ["Our DFT code calculated the response to a field and the vibrations at Γ by perturbation theory in r²SCAN+D3, for the relaxed crystal."], "structure": {"cell": {"a": 3.839, "c": 16.853}, "sites": [["La", "3a", 0, 0, 0], ["Cu", "3b", 0, 0, 0.5], ["O", "6c", 0, 0, 0.3937]], "relaxed_in": "r²SCAN+D3", "starting_structure": "a measured one from the Crystallography Open Database"}, "values": {"electronic_permittivity": 4.59, "static_permittivity": 12.0, "refractive_index": 2.142, "birefringence": 0.14, "lowest_optical_vibration_at_Γ_in_cm⁻¹": 116, "highest_vibration_at_Γ_without_the_longitudinal_shift_in_cm⁻¹": 658, "highest_vibration_at_Γ_with_the_longitudinal_shift_in_cm⁻¹": 708}, "notes_on_the_results": {"notes": ["Electronic permittivity ε∞, with the ions held: 4.79 in the plane of a and b and 4.19 along c, with a mean of 4.59. Well below the gap and above the vibrations, the mean gives a refractive index of 2.142, and the birefringence is 0.140, with the lower index for a field along c.", "Born charges in e, as means over directions: La +4.18 (principal values +3.33, +4.60 and +4.60), Cu +0.22 (principal values −0.35, −0.35 and +1.36), O −2.20.", "Static permittivity, with the ions free and the cell held: 13.8 in the plane of a and b and 8.29 along c, with a mean of 12.0. Of the 7.38 that the ions add to the mean, 3.62 comes from the vibration at 286 cm⁻¹ (kinetic energy 86% O), 2.40 from that at 116 cm⁻¹ (68% Cu and 32% La) and 1.00 from that at 196 cm⁻¹ (42% Cu, 41% La and 17% O). The polar vibrations' mean frequency, weighted by what each adds and taken over inverse squares, is 172 cm⁻¹.", "Optical vibrations at Γ, without the longitudinal shift, in cm⁻¹: 116* (×2), 196*, 286* (×2), 306 (×2), 625*, 658. Those marked * are infrared-active. The lowest one's kinetic energy is 68% Cu and 32% La, and the highest one's 100% O. With the field that a long polar wave brings, the highest frequency in any direction is 708 cm⁻¹, and that vibration's kinetic energy is 77% O and 22% Cu."]}, "run_times": {"this_calculation": ["Our DFT code, r²SCAN+D3 DFPT Γ-point phonons, permittivity and Born charges with their ground state (4 atoms, 196 k-points, 196-point k-mesh for the density and further k-points of its own for the field's response): 21 s on 4 vCPUs (AMD EPYC)."]}}